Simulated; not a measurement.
{"formula": "K2NpPuBr8", "space_group": "P-1", "property": "relaxed structure and formation energy", "method": {"name": "r²SCAN+rVV10", "program": "dft", "known_error": "On compounds of Pa to Cm in our tests, with or without rVV10, it missed over 50 measured formation enthalpies by 0.07 to 0.08 eV per atom and 147 volumes by 2.2% on average."}, "notes": ["A learned potential took the relaxation's first steps, and DFT finished it. No distortion of lower symmetry was looked for, except any that an order of spins or orbitals brings, so the crystal may be unstable against one.", "The values with spin–orbit coupling rest on a further run, with no atom moved and the spins started along c. All the others leave it out. With Pa to Cm we haven't tested the coupling's effect on the formation energy against measurement, and it can differ much between functionals and between programs.", "The hull is built from a list of measured and predicted phases of these elements, in the same method. Most of those were relaxed by a learned potential and then loosely by DFT, which in a few left the potential's cell as it was.", "In our tests the cohesive energies of Th to Cm missed by up to 1 eV per atom.", "The density takes Pu's mass number as 244.", "A label such as Br1 counts that element's sites, in the structure's order.", "Our list of phases has no other structure of this formula, so none was compared.", "A partly filled 5f shell has several states in r²SCAN, and a calculation can end in one that is up to 0.1 eV per atom above the lowest, with another gap and another ranking of the magnetic orders.", "The moments on neptunium and plutonium are the spins alone, without the orbital moment, which opposes the spin and is usually as large or larger. The real moments on neptunium and plutonium, and their order, may be quite different, or they may vanish. With five 5f electrons plutonium's real moment is about 1 μB at most, and with six it is zero, so a larger spin here doesn't mean a larger real moment.", "Neptunium and plutonium have no stable isotopes, so this crystal is radioactive.", "r²SCAN+rVV10 can choose the wrong magnetic order, or give one to a crystal that really has none."], "caution": "Some of these results are doubtful; see the notes after them.", "structure": {"cell": {"a": 6.672, "b": 7.507, "c": 8.921, "alpha": 88.76, "beta": 92.53, "gamma": 91}, "sites": [["K", "2i", 0.5229, 0.5019, 0.252], ["Np", "1a", 0, 0, 0], ["Pu", "1b", 0, 0, 0.5], ["Br", "2i", 0.2336, 0.8554, 0.2607], ["Br", "2i", 0.2515, 0.8833, 0.7589], ["Br", "2i", 0.2262, 0.3229, 1.0065], ["Br", "2i", 0.2217, 0.3201, 0.4809]], "relaxed_in": "r²SCAN+rVV10", "before_relaxation": {"source": "a calculated one from the Alexandria database", "space_group": "P-1", "cell": {"a": 7.163, "b": 7.556, "c": 8.973, "alpha": 90.11, "beta": 90.46, "gamma": 92.8}, "sites": [["K", "2i", 0.4996, 0.4994, 0.2506], ["Np", "1a", 0, 0, 0], ["Pu", "1b", 0, 0, 0.5], ["Br", "2i", 0.218, 0.8655, 0.2468], ["Br", "2i", 0.2179, 0.8653, 0.7555], ["Br", "2i", 0.2264, 0.3151, 0.9975], ["Br", "2i", 0.2323, 0.3153, 0.4984]]}}, "values": {"formation_energy_eV_per_atom": -1.897, "energy_above_hull_meV_per_atom": 94, "cohesive_energy_eV_per_atom": 3.76, "band_gap_eV": 0.76, "gap_is_direct": true, "least_direct_gap_eV": 0.76, "density_g_per_cm3": 4.46, "volume_Å3_per_atom": 37.18, "magnetic_order": "ferromagnetic", "kind_of_order_is_decided_in_this_method": false, "net_moment_μB_per_formula_unit": 9.0, "formation_energy_with_spin_orbit_eV_per_atom": -1.865, "band_gap_with_spin_orbit_eV": 0.69, "dimensions_of_bonding": 3, "is_polar": false, "nearest_neighbours_Å": {"Pu–Br": 2.81, "Np–Br": 2.83, "K–Br": 3.16}, "neighbours": {"K": "6 Br at 3.16 to 3.31 Å [KBr₆ octahedron, angles 83 to 100°]", "Np": "6 Br (2 at 2.83 and 4 at 2.94 Å) [NpBr₆ octahedron, angles 81 to 99°]", "Pu": "6 Br (2 at 2.81, 2 at 2.92 and 2 at 2.94 Å) [PuBr₆ octahedron, angles 81 to 99°]", "Br1 and Br2": "1 Pu at 2.92 to 2.94 Å, 1 Np at 2.94 Å and 1 K at 3.29 to 3.31 Å", "Br3": "1 Np at 2.83 Å and 2 K at 3.16 and 3.19 Å", "Br4": "1 Pu at 2.81 Å and 2 K at 3.17 and 3.20 Å"}, "lowest_mixture_of_other_formulas": [{"formula": "K2PuBr5", "space_group": "Pnma", "share_of_atoms": 0.667, "formation_energy_eV_per_atom": -2.012, "structure_is_by_analogy": true}, {"formula": "NpBr3", "space_group": "P6_3/m", "share_of_atoms": 0.333, "formation_energy_eV_per_atom": -1.952, "structure_is_from": "the Materials Project"}], "energy_above_that_mixture_meV_per_atom": 94}, "notes_on_the_results": {"notes": ["Through its 6 Br, Np shares edges with 2 Pu. Through its 6 Br, Pu shares edges with 2 Np. That count leaves out K.", "The formation energy is relative to bcc K, α-Np, distorted δ-Pu (not its usual form, antiferromagnetic in r²SCAN+rVV10, unlike the real metal) and solid Br₂.", "The magnetic order is undecided, since the lowest states are too close to rank with confidence.", "The band gap is direct, at Γ. Both edges of the gap belong to the majority spin. The conduction bands are as low at the zone-boundary point k = (0.5, 0, 0), to within 0.01 eV. r²SCAN puts the filled 5f levels of neptunium and plutonium too high and the empty ones too low, so the real gap may be much wider than r²SCAN's, as it was by 1.5 to 2 eV in our tests of three dioxides. Here k is in the reciprocal axes of the conventional cell.", "Spin–orbit coupling changes the gap by at most a third, and on average narrows the direct gaps by under a third of the least one, so the bands are taken not to be inverted by it."]}, "run_times": {"relaxation_and_ground_state": ["The learned potential PET-OMat, first guess at the structure, which DFT may not use (12 atoms): 7 s on 4 vCPUs (AMD EPYC).", "r²SCAN+rVV10 single point, 26 runs (spin-polarised): from 60 s (12 atoms, 32 k-points, light settings) to 12 min (24 atoms, 16 k-points, light settings) on 16 vCPUs (Intel Xeon), summing to 2.1 h.", "r²SCAN+rVV10 relaxation, with its SCF unconverged, 6 runs (spin-polarised): from 2.6 min (12 atoms, 96 k-points) to 7.0 min (24 atoms, 48 k-points) on 16 vCPUs, summing to 28 min.", "r²SCAN+rVV10 relaxation, unconverged (12 atoms, 48 k-points, spin-polarised, 30 steps): 49 min on 32 vCPUs (Intel Xeon).", "r²SCAN+rVV10 relaxation, 5 runs (spin-polarised): from 4.4 min (12 atoms, 48 k-points, 2 steps) to 11 min (24 atoms, 48 k-points, 2 steps) on 32 vCPUs (Intel Xeon), summing to 37 min.", "r²SCAN+rVV10 single point with band energies, 3 runs (12 atoms, spin-polarised): from 2.5 min (32 k-points, bands at 19 k-points) to 6.8 min (96 k-points, bands at 37 k-points) on 16 vCPUs (Intel Xeon), summing to 16 min.", "r²SCAN+rVV10+SOC single point with band energies, 2 runs (12 atoms, 32 k-points): 15 min (bands at 19 k-points) and 29 min (with a search for the band edges over many further k-points) on 16 vCPUs (Intel Xeon).", "Together these used 103 vCPU-hours."]}}